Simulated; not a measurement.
{"formula": "CaGdAgS3", "space_group": "C2/m", "property": "refractive index and optical absorption", "method": {"name": "r²SCAN by independent particles, moved to HSE06's gap, without excitons, local fields, phonons or spin–orbit coupling", "program": "dft", "known_error": "We have no test on magnets, and in our tests on 54 other crystals with direct gaps over 1.2 eV, it missed the refractive index measured below the gap by 3% on average."}, "notes": ["In a magnet one shift for all transitions is crude, and those within an ion's own shell, which colour many such crystals, are missing. r²SCAN misplaces the f levels of Gd, so the transitions from or to them are unreliable.", "The onsets share the error of HSE06's gap. In our tests on 80 compounds of Cu or Ag, HSE06 missed the measured gap by 0.35 eV on average, and was usually too narrow.", "Coordinates of k are in the reciprocal axes of the conventional cell.", "The remaining notes are on the crystal's structure and ground state.", "r²SCAN can choose the wrong magnetic order, or give one to a crystal that really has none."], "caution": "Some of these results are doubtful; see the notes after them.", "values": {"refractive_index_at_long_wavelengths": 2.49, "electronic_permittivity": 6.21, "refractive_index_at_589_nm": 2.69, "refractive_index_at_589_nm_by_polarisation": {"at 10° from a": 2.66, "at 24° from c": 2.71, "along b": 2.71}, "birefringence_at_long_wavelengths": 0.032, "birefringence_at_589_nm": 0.051, "abbe_number": null, "onset_of_direct_absorption_at_1_per_μm_eV": 2.43, "onset_above_band_gap_eV": 0.87, "onset_of_direct_absorption_at_10_per_μm_eV": 3.1, "direct_absorption_at_589_nm_per_μm": 0.034, "efficiency_of_an_ideal_solar_cell_0.5_μm_thick_by_direct_absorption_percent": 9.7}, "structure": {"cell": {"a": 17.312, "b": 3.902, "c": 8.203, "beta": 104.01}, "sites": [["Ag", "4i", 0.0247, 0, 0.7139], ["Ca", "4i", 0.3698, 0, 0.9291], ["Gd", "4i", 0.3351, 0, 0.4083], ["S", "2a", 0, 0, 0], ["S", "2d", 0, 0.5, 0.5], ["S", "4i", 0.1709, 0, 0.3516], ["S", "4i", 0.1815, 0, 0.8359]], "relaxed_in": "r²SCAN", "starting_structure": "a calculated one from the Open Quantum Materials Database"}, "ground_state": {"method": "r²SCAN", "program": "dft", "energy_above_hull_meV_per_atom": 46, "magnetic_order": "antiferromagnetic"}, "notes_on_the_results": {"notes": ["Every transition is moved up by 0.58 eV, which makes the least direct gap 1.58 eV, as in HSE06. The band gap in HSE06 is 1.56 eV, and without phonons nothing is absorbed between the two.", "The transition across r²SCAN's least direct gap, at the zone-boundary point k = (1, 0, 0), is forbidden or nearly so: its Kane energy 2|p|²/m is under 0.01 eV. The first transition at that point whose mean Kane energy is 1 eV or more lies 1.47 eV higher.", "Direct absorption that is under 1 per μm, but can still matter in a thick piece, begins at the least direct gap of 1.58 eV.", "Some polarisation reaches 1 per μm at 2.21 eV, and at 2.82 eV all of them do, a spread of 0.61 eV. The first polarisation lies along b and the last at 50° from c, 90° apart.", "Up to 9 eV, the mean ε₂, smoothed by 0.1 eV, has peaks of 6.8 at 5.3 eV and 7.9 at 7.1 eV.", "Light of 589 nm lies above the direct gap, so the index there is the real part of a complex one, which we haven't tested and which can change fast with the wavelength. The mean index rises by 0.1843 from 656 to 486 nm, for an Abbe number of 9.2, which doesn't count, since the crystal absorbs at or near those wavelengths.", "Sunlight (AM1.5G) offers 27.1 mA/cm² above the band gap of 1.56 eV, of which a film 500 nm thick on a mirror, with no reflection at its front, absorbs 8.6. With only the radiative loss of a perfect absorber with that gap, a film's efficiency would be 9.7%.", "The remaining notes are on the crystal's structure and ground state.", "At its size, the gap in r²SCAN is typically 20 to 40% too narrow, by our tests, and can be under half the real one."]}, "run_times": {"this_property": ["HSE06 single point with band energies (12 atoms, 36 k-points, bands at 1 k-point, spin-polarised): 56 s on 16 vCPUs (Intel Xeon).", "r²SCAN single point with independent-particle optics (12 atoms, 160 k-points, 80-point k-mesh for the optics, 150 bands, k·p interpolation between the k-points, spin-polarised): 1.9 min on 16 vCPUs (Intel Xeon).", "r²SCAN single point with independent-particle optics (12 atoms, 160 k-points, 1 k-point for the optics, 52 empty bands, spin-polarised): 79 s on 16 vCPUs (Intel Xeon).", "Together these used 66 vCPU-minutes."]}}